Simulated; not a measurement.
{"formula": "Hf2TeS6", "space_group": "C2/m", "property": "point defect", "of": {"defect": "interstitial Hf"}, "method": {"name": "r²SCAN+rVV10 supercell at one k-point, searched from several starting structures in PBEsol, corrected for its size, and set against HSE06's band edges", "program": "VASP 6.6.1, with our DFT code for the band edges and the permittivity, and pydefect 0.10.1 for the correction"}, "notes": ["Charges from +4 to 0 were calculated, in a supercell of 54 atoms whose images lie 11.0 Å apart. There, at one mean-value k-point, away from Γ, VASP relaxed 14 defect structures with PBEsol, and then, with r²SCAN+rVV10, the best at each charge that the defect held. A relaxation stops, often at its first step in the second functional, once it is predicted to gain under 4 meV more in the first or 8 meV in the second, and that gain is counted. One that runs out of steps may have up to 50 meV left. The size correction (after Kumagai and Oba) uses a static permittivity of 5 to 137 by axis.", "Each charge's spin was chosen at a k-point that splits degenerate levels, and in PBEsol unless another came close there, so a higher one may be the true one. Only its likeliest places were calculated, so a lower one may have been missed. Only the nearest neighbours are listed, so longer bonds may be left out.", "The remaining notes are on the crystal's structure and ground state.", "The gap in r²SCAN+rVV10 is typically 20 to 30% too narrow, by our tests."], "caution": "Some of these results are doubtful; see the notes after them.", "structure": {"cell": {"a": 16.123, "b": 3.676, "c": 7.354, "beta": 102.36}, "sites": [["Hf", "4i", 0.3307, 0, 0.6625], ["Te", "2a", 0, 0, 0], ["S", "4i", 0.1673, 0, 0.0951], ["S", "4i", 0.1698, 0, 0.5785], ["S", "4i", 0.4932, 0, 0.7389]], "relaxed_in": "r²SCAN+rVV10", "starting_structure": "a calculated one from the Alexandria database"}, "values": {"host_band_gap_eV": 1.75, "stable_charges": [4, 3, 2, 1, 0], "further_charges_may_be_stable": true, "transition_levels": [{"charges": "+4/+3", "above_valence_band_eV": 1.64, "below_conduction_band_eV": 0.11, "kind": "shallow donor"}, {"charges": "+3/+2", "above_valence_band_eV": 1.69, "below_conduction_band_eV": 0.06, "kind": "shallow donor"}, {"charges": "+2/+1", "above_valence_band_eV": 1.73, "below_conduction_band_eV": 0.03, "kind": "shallow donor"}, {"charges": "+1/0", "above_valence_band_eV": 1.75, "below_conduction_band_eV": 0.01, "kind": "shallow donor"}], "formation_energy_with_fermi_level_at_valence_band_top_eV": {"+4": -3.71, "+3": -2.07, "+2": -0.38, "+1": 1.35, "0": 3.1}, "formation_energy_with_fermi_level_in_mid_gap_eV": -0.21, "growth_for_these_energies": {"favours_the_defect": "most", "chemical_potentials_from_elements_at_0_K_eV": {"Hf": -5.11}, "in_equilibrium_with": ["the phases into which the crystal would decompose, in its place", "solid HfS₃ from the Materials Project", "solid HfS₂ from the Materials Project"]}, "opposite_growth": {"chemical_potentials_from_elements_at_0_K_eV": {"Hf": -5.57}, "in_equilibrium_with": ["the phases into which the crystal would decompose, in its place", "elemental S", "solid HfS₃ from the Materials Project"], "adds_to_formation_energy_eV": 0.46}}, "ground_state": {"method": "r²SCAN+rVV10", "program": "our DFT code", "energy_above_hull_meV_per_atom": 71, "magnetic_order": "none"}, "notes_on_the_results": {"notes": ["Aligned by the mean electrostatic potential, HSE06's valence-band top lies 0.18 eV below r²SCAN+rVV10's, and its conduction-band bottom 0.21 eV above r²SCAN+rVV10's, whose gap is 1.36 eV with the supercell's settings. These values leave out spin–orbit coupling, which hardly changes the ground state's gap. Unless it is said below, a deep level stays put while those edges move, so its depth changes by that edge's shift.", "The level (+4/+3) is shallow: no deeper state of its electron was found by a search that began in PBEsol, and a hydrogen-like model with a calculated band mass of 0.58 free-electron masses binds it by roughly 0.11 eV. The level (+3/+2) is shallow: no deeper state of its electron was found by a search that began in PBEsol, and a hydrogen-like model with a calculated band mass of 0.58 free-electron masses binds it by roughly 0.062 eV. The level (+2/+1) is shallow: no deeper state of its electron was found by a search that began in PBEsol, and a hydrogen-like model with a calculated band mass of 0.58 free-electron masses binds it by roughly 0.027 eV. The level (+1/0) is shallow: no deeper state of its electron was found by a search that began in PBEsol, and a hydrogen-like model with a calculated band mass of 0.58 free-electron masses binds it by under 0.01 eV.", "At a charge of +4, it has 6 S at 2.51 to 2.56 Å.", "These energies put the crystal 71 meV per atom above its competing phases of other formulas, so it is taken as level with them, which narrows the chemical potentials' range or fixes them. From its element at 0 K, whatever else that would form, it costs 5.11 eV less.", "Where Hf has a partly filled d or f shell, its levels are less sure, since r²SCAN misplaces such a shell. No run was made at a negative charge, since the search stops where PBEsol shows no level of the defect's own for more electrons, so such a state isn't ruled out.", "With the Fermi level less than 0.93 eV above the valence-band top its energy is below zero, so it would form until it had pushed the Fermi level back. No growth is in equilibrium with so unstable a crystal. Its own atoms' chemical potentials are on average 0.07 eV higher than those that are used, and one element's may be many times that, which would shift the formation energies, but not the levels."], "on_the_method": {"known_error": "This sort of defect wasn't checked systematically, but donors' levels deeper than 0.1 eV were 0.4 eV from measured ones on average, and anion vacancies' 0.6 eV; formation energies were 0.5 eV off for Schottky and Frenkel pairs, nearly all in halides, and a like calculation of neutral oxygen vacancies was 0.8 eV off."}}, "run_times": {"this_property": ["Our DFT code, r²SCAN single point, 2 runs (9 atoms): 9 s (36 k-points) and 13 s (200 k-points) on 4 vCPUs (AMD EPYC).", "Our DFT code, r²SCAN single point with band energies, 3 runs (9 atoms, 36 k-points): from 11 s (bands at 25 k-points) to 22 s (bands at 110 k-points) on 4 vCPUs (AMD EPYC), summing to 48 s.", "Our DFT code, HSE06 single point with band energies (9 atoms, 80 k-points, bands at 4 k-points): 97 s on 16 vCPUs (AMD EPYC).", "Our DFT code, r²SCAN single point with band energies (9 atoms, 96 k-points, bands at 4 k-points): 18 s on 4 vCPUs (Intel Xeon).", "Our DFT code, r²SCAN DFPT Γ-point phonons, permittivity and Born charges with their ground state (9 atoms, 80 k-points, further k-points of its own for the field's response): 38 s on 16 vCPUs (AMD EPYC).", "Our DFT code, r²SCAN DFPT Γ-point phonons with their ground state (9 atoms, 288 k-points): 74 s on 16 vCPUs (Intel Xeon).", "pydefect, finite-size charge corrections, 16 runs: 2 to 4 s each on 4 vCPUs (AMD EPYC), summing to 54 s.", "Its runs, timed or not, include those on the perfect crystal, and any on an element, but not those behind its hull of competing phases."]}}